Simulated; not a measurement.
{"formula": "ZnAlF5", "space_group": "Immm", "property": "elastic stiffness", "method": {"name": "r²SCAN, from the stresses under small strains with the atoms relaxed, at 0 K", "program": "dft", "known_error": "In our tests of r²SCAN on semiconductors and insulators without moments, the bulk modulus was typically 6% from the measured one (167 crystals), and the shear modulus 4%, mostly too high (57)."}, "notes": ["The remaining notes are on the crystal's structure and ground state.", "The gap of a halide in r²SCAN is typically 25 to 35% too narrow, by our tests."], "caution": "Some of these results are doubtful; see the notes after them.", "values": {"bulk_modulus_GPa": null, "shear_modulus_GPa": null, "young_modulus_GPa": null, "poisson_ratio": null, "elastically_stable": null, "elastic_constants_GPa": null, "density_g_per_cm3": 3.87}, "structure": {"cell": {"a": 3.538, "b": 6.165, "c": 7.375}, "sites": [["Zn", "2a", 0, 0, 0], ["Al", "2c", 0.5, 0.5, 0], ["F", "2d", 0.5, 0, 0.5], ["F", "4h", 0, 0.2946, 0.5], ["F", "4i", 0, 0, 0.2572]], "relaxed_in": "r²SCAN", "starting_structure": "a calculated one, made by putting other elements into a structure from the Materials Project or the Crystallography Open Database and relaxing it with the learned potential PET-OMat"}, "ground_state": {"method": "r²SCAN", "program": "dft", "energy_above_hull_meV_per_atom": 43, "magnetic_order": "none"}, "notes_on_the_results": {"notes": ["A strain of about 1% moves atoms by up to 0.15 Å, too far for the stresses to be taken as linear in it, so there are no reliable elastic constants. The crystal is very soft along that motion, or unstable. Atoms of the site F3, counting that element's sites in the structure's order, move furthest, one of them roughly along b, under the strain ε₁ = −1%, ε₄ = −1.5% (x along a and y in the plane of a and b).", "A linear fit to the stresses all the same gives, in GPa, C₁₁ = 249, C₁₂ = 60.7, C₁₃ = 38.1, C₂₂ = 173, C₂₃ = 37.0, C₃₃ = 360, C₄₄ = −2.5, C₅₅ = 37.1, C₆₆ = 31.0 (atoms relaxed under strains of about 1%, x along a and y in the plane of a and b). By those the crystal would be mechanically unstable, but such a fit can't show that it is. These numbers may be far off, and don't count as results."]}, "run_times": {"this_property": ["r²SCAN relaxation in a fixed cell for the elastic constants, 6 runs (7 atoms, 256 k-points): from 16 s (4 steps) to 22 s (6 steps) on 4 vCPUs (AMD EPYC), summing to 1.8 min."]}}